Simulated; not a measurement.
{"formula": "Sc6In5Al", "space_group": "Cmmm", "property": "Bader charges", "method": {"name": "r²SCAN, with Bader's analysis of the density", "program": "our DFT code", "known_error": "In our tests on over 100 crystals, our DFT code's and VASP's mean charges of an element differed by 0.01 e in the median, and by about 0.3 e at most, in perchlorates, where our DFT code's match a calculation with all the electrons."}, "notes": ["Sites are numbered by element in the order of the structure's list, and are given only where an element's atoms differ by 0.05 e or more.", "A Bader charge is not an oxidation state: in a salt it's usually smaller, and in an alloy it also counts how the atoms share the space.", "Our own script averages the atoms' charges, and gives any maximum of the density on a bond between two like atoms of a non-metal or metalloid to those atoms.", "Electrons between the atoms, as in an electride, count as an atom's unless the density has a maximum there.", "The remaining notes are on the crystal's structure and ground state.", "r²SCAN can give a metal moments that are too large, or that the real one lacks, and can choose the wrong order."], "structure": {"cell": {"a": 4.475, "b": 13.449, "c": 8.684}, "sites": [["Sc", "4k", 0, 0, 0.2538], ["Sc", "8n", 0, 0.3344, 0.254], ["In", "2b", 0.5, 0, 0], ["In", "4i", 0, 0.167, 0], ["In", "4j", 0, 0.1624, 0.5], ["Al", "2c", 0.5, 0, 0.5]], "relaxed_in": "r²SCAN", "starting_structure": "a calculated one from the Alexandria database"}, "values": {"mean_charges_e": {"Sc": 1.26, "In": -1.3, "Al": -1.03}, "charges_of_unlike_sites_e": {"In1": -1.23, "In2": -1.23, "In3": -1.41}, "mean_basin_volumes_Å3": {"Sc": 13.7, "In": 30.6, "Al": 26.4}}, "ground_state": {"method": "r²SCAN", "program": "our DFT code", "energy_above_hull_meV_per_atom": 7, "magnetic_order": "antiferromagnetic"}, "run_times": {"this_property": ["Our DFT code, r²SCAN single point with Bader charges (12 atoms, 400 k-points, spin-polarised): 76 s on 16 vCPUs (AMD EPYC)."]}}